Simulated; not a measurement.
{"material": "amorphous SiO₂/largely crystalline HfO₂ with an oxide layer of 75% Dy and 25% Y", "family": "dipole layers between amorphous silica and largely crystalline hafnia", "design": {"dopant": "Y", "codopant": "Dy", "share": 75}, "added_cations_1e14_per_cm2": {"Dy": 5.44, "Y": 1.81}, "method": "Learned potentials made this structure. NEP89 quenched the two films, and PET-MAD relaxed them, and then, with every mass set to 25 u, melted the middle of the stack at 5000 K, held it at 3200 K for 4.5 ps, cooled it to 1400 K in 9 ps and then to 100 K, and relaxed it. r²SCAN in our DFT code at 500 eV (PAW, Γ point, dipole correction) then relaxed it for up to 12 steps, towards 0.12 eV/Å. Atoms tagged 0 stayed where the potentials put them, and those tagged 2 moved as one body. The undoped stacks' and crystalline oxides' values were calculated beforehand in our DFT code, with the same PAW files. A threshold shift is the vacuum step of a blank, which is the same stack with a layer of HfO₂, less this stack's. The learned potential is poor for open 4f shells, so it melted Y in place of Dy, and only the DFT relaxation tells the two apart. There Dy is trivalent, with its 4f electrons held in the core, so their levels are left out of the gap.", "check_against_measurements": "This method missed its check: for six elements, differences between mean shifts were 0.32 V off, where 0.25 was allowed and predicting no change gives 0.44. That supports a large change's direction, and not its size. The other quantities are unchecked. Measured with Dy alone, in other stacks: about −0.25 V from a 1 nm cap, of which an unknown share reached the interface (Van Elshocht et al., Journal of Vacuum Science and Technology B 27, 209, 2009). Measured with Y alone, in other stacks: −0.14 V for 0.1 nm of its oxide, and −0.22 V for 0.7 nm (Zheng et al., IEEE Transactions on Electron Devices, 2022).", "limits": "There is no silicon channel, gate metal or fixed charge, and the layer was put at the interface by hand. The potentials have no explicit long-range electrostatics. PET-MAD's energies favour large dipoles more than r²SCAN's do, so it probably exaggerates differences between layers. The slab's free faces can set its gap. The melt's height is fixed by an assumed volume for each oxide, which the added thickness mostly repeats.", "note": "This is one small glass. Its step scatters from glass to glass by 0.6 to 1.2 V, depending on the layer, so only the mean of many is a prediction. A state's shares are as our DFT code divides it among the atoms, and another division would give other shares.", "caution": "Some of these results are doubtful; see the notes after them.", "zero_of_the_shifts": "The blank only adds HfO₂ to HfO₂, which should shift nothing, yet its vacuum step lies 0.26 ± 0.05 V from that of the stack with no layer, for an unknown cause. So the zero of these shifts is unsure by about that much, and those from the blank were mostly more negative than the measured ones.", "threshold_shift_of_all_cells_V": {"mean": -0.321, "standard_error": 0.068, "cells": 128, "mean_from_the_stack_with_no_layer": -0.056}, "r2SCAN": {"vacuum_step_hafnia_less_silica_eV": -1.036, "slab_gap_eV": 4.434, "highest_filled_state_shares": {"O": 0.95, "Si": 0.0, "Hf": 0.05, "Dy": 0.0, "Y": 0.0}, "lowest_empty_state_shares": {"O": 0.53, "Si": 0.01, "Hf": 0.39, "Dy": 0.04, "Y": 0.02}, "threshold_shift_V": -1.349, "largest_force_left_eV_per_angstrom": 0.087, "dopants": {"Dy": {"effective_coordination_number": 5.09, "oxygen_bond_angstrom": 2.26, "share_of_its_oxygens_on_Si": 0.71, "share_of_its_oxygens_on_Hf": 0.29}, "Y": {"effective_coordination_number": 5.27, "oxygen_bond_angstrom": 2.259, "share_of_its_oxygens_on_Si": 0.55, "share_of_its_oxygens_on_Hf": 0.55}}, "Si_O_Si_bridges": 39, "oxygens_on_one_Si": 18, "O_O_bonds": 0}, "structure_from_the_learned_potentials": {"cell_angstrom": [10.5, 10.5, 29.0], "elements": "O Si Si Si O O O Si O O O Si Si O Si O Si Si Si O Si O O Si O O O Si Si O O O O O Si O O Si O O Si O O O O Si O O Si O O O O Si O Si O O O Si Si O O Si O O O O O O O O Hf O O Hf O O O O Hf O O Hf Hf O Hf O O O Hf O Hf O O O O O Hf O Hf O O O Hf O O Hf O O Hf Hf O O Hf O O O O Hf Hf O O O O Hf O Hf O O Hf O O O Hf O O O Hf O Hf O O Hf Dy O O Dy O O O Dy O O Y O O O O Dy O Dy Dy Y", "tags": "11100011111001000110111001011001110001011000001100101011000001110010000121212211121221122211111221212111221211112122221122111122221211222222112111111111111111111111", "positions_angstrom": [[2.825, 2.799, 12.094], [3.82, 3.87, 11.358], [6.385, 7.394, 8.955], [1.159, 3.825, 5.813], [6.919, 7.622, 5.828], [6.469, 1.469, 6.05], [10.037, 4.128, 9.735], [8.826, 3.509, 10.644], [10.36, 0.137, 12.532], [7.926, 0.429, 11.118], [7.227, 3.837, 18.253], [8.874, 3.632, 6.138], [10.361, 4.846, 8.313], [6.703, 9.965, 14.601], [3.841, 4.795, 5.616], [1.033, 4.197, 7.399], [7.846, 0.888, 6.727], [7.23, 1.109, 9.783], [4.634, 9.849, 9.821], [4.77, 3.497, 5.217], [7.453, 6.216, 11.449], [10.058, 0.932, 9.945], [4.924, 8.075, 14.083], [8.081, 8.376, 6.712], [1.217, 0.791, 8.049], [8.318, 4.814, 11.521], [1.856, 8.238, 7.23], [0.285, 10.211, 15.968], [0.621, 10.424, 9.262], [8.982, 2.022, 6.431], [10.392, 9.069, 8.682], [6.069, 6.08, 12.317], [5.398, 8.344, 9.831], [2.376, 6.563, 14.819], [2.26, 1.358, 6.947], [3.602, 4.779, 7.216], [3.718, 9.927, 8.44], [9.479, 0.92, 11.47], [2.317, 4.683, 5.024], [7.598, 2.725, 9.917], [5.836, 4.683, 13.273], [7.567, 8.204, 8.272], [1.594, 2.268, 5.798], [10.159, 4.002, 5.186], [4.715, 6.122, 5.295], [6.066, 3.047, 6.101], [3.272, 5.372, 11.808], [5.669, 0.615, 9.796], [0.318, 7.854, 7.706], [0.245, 6.421, 8.479], [1.695, 10.063, 10.368], [8.157, 9.908, 6.171], [5.453, 1.639, 16.348], [4.162, 3.597, 8.158], [9.415, 2.544, 11.806], [1.451, 7.818, 14.305], [7.372, 3.883, 5.576], [3.384, 2.216, 7.759], [7.768, 0.681, 8.313], [3.17, 9.232, 7.064], [5.41, 7.195, 6.305], [4.032, 3.84, 9.744], [7.048, 6.311, 9.917], [5.188, 9.47, 14.909], [5.585, 6.609, 7.82], [2.811, 0.039, 6.17], [4.02, 9.687, 11.314], [9.612, 7.793, 6.585], [8.996, 4.578, 7.461], [4.389, 8.449, 6.373], [5.712, 3.369, 7.672], [3.936, 0.01, 14.677], [4.185, 0.032, 23.547], [4.124, 5.055, 19.71], [5.657, 0.033, 22.162], [3.247, 0.369, 19.772], [2.892, 8.79, 23.919], [8.178, 7.031, 21.968], [8.373, 7.268, 12.188], [9.284, 10.055, 15.381], [0.497, 8.656, 18.761], [8.181, 3.532, 21.969], [9.333, 1.763, 19.322], [4.185, 3.532, 23.55], [6.769, 5.285, 22.454], [8.96, 2.548, 16.02], [5.859, 8.701, 18.482], [5.652, 7.034, 22.16], [0.086, 1.782, 23.97], [0.086, 8.784, 23.973], [3.56, 1.324, 16.206], [9.474, 5.078, 19.838], [0.436, 3.095, 16.147], [2.655, 3.056, 15.636], [1.714, 5.373, 20.299], [2.932, 0.033, 21.962], [5.333, 8.781, 23.975], [4.325, 9.051, 19.715], [9.437, 3.532, 23.55], [4.172, 2.09, 19.51], [1.519, 5.287, 22.448], [1.764, 1.714, 20.352], [1.537, 3.663, 18.132], [5.716, 5.22, 16.672], [1.522, 1.784, 22.447], [0.401, 7.036, 22.157], [1.229, 8.943, 15.483], [6.772, 1.782, 22.455], [6.991, 5.372, 20.369], [10.003, 4.778, 16.896], [0.46, 5.408, 18.538], [8.38, 7.042, 19.878], [5.657, 3.534, 22.163], [6.986, 8.726, 20.288], [1.521, 8.785, 22.446], [0.406, 0.034, 22.157], [0.084, 5.284, 23.973], [5.33, 5.284, 23.976], [0.008, 7.32, 13.8], [2.76, 3.45, 19.81], [9.435, 7.033, 23.55], [8.183, 0.026, 21.97], [2.253, 8.512, 13.05], [1.836, 8.791, 20.26], [7.027, 1.746, 20.399], [8.26, 0.172, 19.839], [2.93, 3.535, 21.966], [9.44, 0.03, 23.549], [8.143, 5.285, 23.924], [8.146, 1.785, 23.925], [5.812, 5.318, 18.663], [2.89, 5.289, 23.919], [7.209, 4.275, 13.998], [9.498, 8.973, 20.029], [6.771, 8.783, 22.453], [2.926, 7.042, 21.964], [0.405, 3.535, 22.158], [2.894, 1.786, 23.919], [4.182, 7.035, 23.548], [5.334, 1.782, 23.976], [3.161, 7.051, 19.784], [0.415, 4.102, 14.397], [8.143, 8.782, 23.926], [8.278, 3.349, 19.859], [7.794, 4.606, 16.205], [5.284, 3.654, 12.123], [1.04, 1.103, 15.64], [4.037, 7.52, 12.174], [4.623, 5.132, 14.237], [7.05, 7.011, 18.356], [4.532, 7.017, 18.229], [9.36, 5.446, 13.58], [7.238, 10.243, 18.118], [8.234, 6.55, 15.036], [7.505, 0.903, 16.216], [9.778, 7.125, 18.367], [2.95, 0.303, 17.816], [1.815, 7.038, 18.278], [5.189, 8.876, 16.465], [2.15, 0.142, 12.297], [0.103, 10.129, 17.579], [8.46, 8.485, 14.096], [2.538, 4.339, 13.883], [4.395, 6.711, 15.889]]}, "structure_after_r2SCAN": {"cell_angstrom": [10.5, 10.5, 29.0], "elements": "O Si Si Si O O O Si O O O Si Si O Si O Si Si Si O Si O O Si O O O Si Si O O O O O Si O O Si O O Si O O O O Si O O Si O O O O Si O Si O O O Si Si O O Si O O O O O O O O Hf O O Hf O O O O Hf O O Hf Hf O Hf O O O Hf O Hf O O O O O Hf O Hf O O O Hf O O Hf O O Hf Hf O O Hf O O O O Hf Hf O O O O Hf O Hf O O Hf O O O Hf O O O Hf O Hf O O Hf Dy O O Dy O O O Dy O O Y O O O O Dy O Dy Dy Y", "tags": "11100011111001000110111001011001110001011000001100101011000001110010000121212211121221122211111221212111221211112122221122111122221211222222112111111111111111111111", "positions_angstrom": [[2.708, 2.808, 12.062], [3.716, 3.864, 11.33], [6.386, 7.393, 8.95], [1.159, 3.825, 5.813], [6.919, 7.622, 5.828], [6.469, 1.469, 6.05], [10.026, 4.138, 9.737], [8.81, 3.518, 10.644], [10.393, 0.174, 12.51], [7.939, 0.432, 11.115], [6.957, 3.982, 18.169], [8.874, 3.632, 6.138], [10.361, 4.846, 8.313], [6.544, 10.03, 14.457], [3.841, 4.795, 5.616], [1.033, 4.197, 7.399], [7.846, 0.888, 6.727], [7.234, 1.108, 9.785], [4.634, 9.852, 9.818], [4.77, 3.497, 5.217], [7.387, 6.194, 11.41], [10.051, 0.935, 9.925], [4.801, 8.137, 13.949], [8.081, 8.376, 6.712], [1.217, 0.791, 8.049], [8.278, 4.81, 11.525], [1.856, 8.238, 7.23], [0.15, 10.313, 15.774], [0.625, 10.425, 9.264], [8.982, 2.022, 6.431], [10.392, 9.069, 8.682], [5.972, 6.063, 12.222], [5.398, 8.341, 9.823], [2.207, 6.616, 14.737], [2.26, 1.358, 6.947], [3.602, 4.779, 7.216], [3.718, 9.927, 8.44], [9.493, 0.933, 11.454], [2.317, 4.683, 5.024], [7.586, 2.728, 9.915], [5.702, 4.719, 13.225], [7.567, 8.204, 8.272], [1.594, 2.268, 5.798], [10.159, 4.002, 5.186], [4.715, 6.122, 5.295], [6.066, 3.047, 6.101], [3.162, 5.37, 11.721], [5.674, 0.611, 9.796], [0.318, 7.854, 7.706], [0.245, 6.421, 8.479], [1.702, 10.083, 10.365], [8.157, 9.908, 6.171], [5.298, 1.706, 16.142], [4.162, 3.597, 8.158], [9.41, 2.551, 11.791], [1.307, 7.867, 14.175], [7.372, 3.883, 5.576], [3.384, 2.216, 7.759], [7.768, 0.681, 8.313], [3.17, 9.232, 7.064], [5.41, 7.195, 6.305], [4.001, 3.824, 9.732], [7.039, 6.27, 9.866], [5.019, 9.561, 14.738], [5.585, 6.609, 7.82], [2.811, 0.039, 6.17], [4.011, 9.687, 11.299], [9.612, 7.793, 6.585], [8.996, 4.578, 7.461], [4.389, 8.449, 6.373], [5.712, 3.369, 7.672], [3.766, 0.091, 14.431], [3.899, 0.22, 23.421], [3.845, 5.227, 19.574], [5.372, 0.222, 22.036], [2.969, 0.544, 19.647], [2.607, 8.978, 23.793], [7.892, 7.22, 21.842], [8.25, 7.286, 12.147], [9.141, 10.129, 15.22], [0.217, 8.801, 18.642], [7.895, 3.721, 21.843], [9.056, 1.902, 19.184], [3.9, 3.721, 23.424], [6.484, 5.474, 22.327], [8.793, 2.639, 15.953], [5.582, 8.872, 18.348], [5.367, 7.222, 22.034], [-0.2, 1.97, 23.844], [-0.2, 8.972, 23.846], [3.405, 1.402, 16.025], [9.201, 5.221, 19.688], [0.271, 3.19, 16.081], [2.535, 3.16, 15.577], [1.427, 5.542, 20.164], [2.646, 0.222, 21.835], [5.047, 8.97, 23.849], [4.047, 9.221, 19.588], [9.152, 3.721, 23.424], [3.909, 2.257, 19.439], [1.233, 5.475, 22.322], [1.484, 1.894, 20.211], [1.278, 3.814, 17.999], [5.499, 5.353, 16.572], [1.237, 1.973, 22.32], [0.116, 7.224, 22.031], [1.126, 9.076, 15.276], [6.487, 1.971, 22.329], [6.716, 5.574, 20.247], [9.783, 4.915, 16.723], [0.183, 5.568, 18.392], [8.093, 7.215, 19.747], [5.372, 3.722, 22.037], [6.694, 8.908, 20.157], [1.236, 8.974, 22.319], [0.121, 0.223, 22.03], [-0.202, 5.472, 23.846], [5.045, 5.472, 23.85], [-0.16, 7.371, 13.754], [2.496, 3.62, 19.693], [9.149, 7.222, 23.423], [7.898, 0.215, 21.843], [2.134, 8.468, 12.898], [1.558, 8.973, 20.126], [6.753, 1.919, 20.272], [7.955, 0.333, 19.715], [2.644, 3.724, 21.839], [9.154, 0.219, 23.423], [7.858, 5.474, 23.797], [7.86, 1.974, 23.798], [5.553, 5.484, 18.552], [2.604, 5.477, 23.793], [7.064, 4.302, 13.964], [9.211, 9.152, 19.884], [6.485, 8.972, 22.327], [2.64, 7.231, 21.837], [0.119, 3.724, 22.031], [2.608, 1.974, 23.792], [3.896, 7.223, 23.422], [5.048, 1.971, 23.849], [2.882, 7.225, 19.65], [0.307, 4.166, 14.322], [7.858, 8.971, 23.8], [8.025, 3.49, 19.747], [7.571, 4.671, 16.139], [5.158, 3.641, 12.125], [0.894, 1.216, 15.465], [3.942, 7.509, 12.067], [4.483, 5.236, 14.142], [6.781, 7.191, 18.221], [4.27, 7.184, 18.109], [9.233, 5.491, 13.608], [6.985, 10.382, 17.969], [8.03, 6.619, 14.989], [7.352, 0.978, 16.046], [9.496, 7.273, 18.248], [2.811, 0.47, 17.668], [1.537, 7.201, 18.154], [4.945, 9.026, 16.308], [2.155, 0.166, 12.321], [-0.022, 10.236, 17.388], [8.272, 8.508, 14.02], [2.408, 4.392, 13.804], [4.208, 6.833, 15.771]]}, "notes_on_the_results": {"known_limit": "Where our DFT code holds a lanthanide's 4f shell in the core, it uses pslibrary's PAW files with an added f projector. That projector was set by agreement with VASP, so a repeat in VASP isn't wholly independent. "}, "run_times": ["melt and quench of 2 cells with the learned potential PET-MAD, 64 runs (164 atoms): 2,912 to 4,964 s each on 4 vCPUs (AMD EPYC, Intel Xeon).", "r²SCAN relaxation in our DFT code, 128 runs (164 atoms): 131 to 1,145 s each on 16 vCPUs (AMD EPYC, Intel Xeon).", "HSE06 single point in our DFT code, 4 runs (164 atoms): 548 to 1,209 s each on 16 vCPUs (AMD EPYC, Intel Xeon)."]}